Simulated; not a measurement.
{"formula": "Sr4Au3Zn", "space_group": "Pmm2", "property": "relaxed structure and formation energy", "method": {"name": "r²SCAN", "program": "dft", "known_error": "On alloys and other crystals with few anions or none in our tests, it missed measured formation enthalpies by 0.05 eV per atom and volumes by 1.5% on average. Its competing phases and elements may have used one too. Put on one zero, their energies agreed within 0.13 meV per atom in nine of ten, but about one magnetic run in fifty ended in another state."}, "notes": ["A learned potential took the relaxation's first steps, and DFT finished it. No distortion of lower symmetry was looked for, except any that an order of spins or orbitals brings, so the crystal may be unstable against one.", "The values with spin–orbit coupling rest on a further run, with no atom moved. All the others leave it out.", "The hull is built from a list of measured and predicted phases of these elements, in the same method. Most of those were relaxed by a learned potential and then loosely by DFT, which in a few left the potential's cell as it was.", "In our tests the cohesive energies of 22 transition metals missed by 0.4 eV per atom on average, and a compound carries its elements' errors in proportion.", "The states at the Fermi level are averaged over about 0.1 eV.", "A label such as Sr1 counts that element's sites, in the structure's order.", "The formation energy is relative to fcc Sr (ferromagnetic in r²SCAN, unlike the real metal; the moments lower it by about 8 meV per atom), fcc Au and hcp Zn.", "Our list of phases has no other structure of this formula, so none was compared."], "values": {"formation_energy_eV_per_atom": -0.67, "energy_above_hull_meV_per_atom": 4, "cohesive_energy_eV_per_atom": 3.03, "band_gap_eV": 0.0, "states_at_fermi_level_per_eV_per_atom": 0.55, "unenhanced_sommerfeld_coefficient_mJ_per_K2_per_mol_of_atoms": 1.29, "density_g_per_cm3": 7.0, "volume_Å3_per_atom": 29.86, "magnetic_order": "none", "formation_energy_with_spin_orbit_eV_per_atom": -0.671, "band_gap_with_spin_orbit_eV": 0.0, "states_at_fermi_level_with_spin_orbit_per_eV_per_atom": 0.59, "dimensions_of_bonding": 3, "is_polar": true, "nearest_neighbours_Å": {"Au–Zn": 2.73, "Au–Au": 2.95, "Sr–Au": 3.25}, "neighbours": {"Sr1": "3 Au (2 at 3.25 and 1 at 3.29 Å), 4 Zn at 3.33 Å and 6 Sr (2 at 4.09 and 4 at 4.13 Å)", "Sr2": "5 Au (1 at 3.25 and 4 at 3.34 Å), 2 Zn at 3.26 Å and 6 Sr (4 at 4.08 and 2 at 4.09 Å)", "Sr3": "7 Au (4 at 3.27, 2 at 3.35 and 1 at 3.51 Å) and 6 Sr (2 at 3.96 and 4 at 4.08 Å)", "Sr4": "6 Au (4 at 3.26 and 2 at 3.33 Å), 1 Zn at 3.58 Å and 6 Sr (2 at 3.96 and 4 at 4.13 Å)", "Au1 and Au2": "2 Au at 2.95 Å (104° apart) and 7 Sr at 3.25 to 3.35 Å", "Au3": "2 Zn at 2.73 Å (116° apart) and 7 Sr (2 at 3.25, 4 at 3.34 and 1 at 3.51 Å)", "Zn": "2 Au at 2.73 Å (116° apart) and 7 Sr (2 at 3.26, 4 at 3.33 and 1 at 3.58 Å)"}, "lowest_mixture_of_other_formulas": [{"formula": "Sr5Au4", "space_group": "Pnma", "share_of_atoms": 0.562, "formation_energy_eV_per_atom": -0.751, "structure_is_by_analogy": true}, {"formula": "SrAu", "space_group": "P2_1/m", "share_of_atoms": 0.25, "formation_energy_eV_per_atom": -0.822, "structure_is_from": "the Materials Project"}, {"formula": "SrZn2", "space_group": "Imma", "share_of_atoms": 0.188, "formation_energy_eV_per_atom": -0.246, "structure_is_from": "the Materials Project"}], "energy_above_that_mixture_meV_per_atom": 4}, "structure": {"cell": {"a": 4.386, "b": 4.64, "c": 11.736}, "sites": [["Sr", "1a", 0, 0, 0], ["Sr", "1b", 0, 0.5, 0.2869], ["Sr", "1c", 0.5, 0, 0.5034], ["Sr", "1d", 0.5, 0.5, 0.7772], ["Au", "1a", 0, 0, 0.7196], ["Au", "1b", 0, 0.5, 0.5642], ["Au", "1c", 0.5, 0, 0.2047], ["Zn", "1d", 0.5, 0.5, 0.0819]], "relaxed_in": "r²SCAN", "before_relaxation": {"source": "a calculated one from the Alexandria database", "space_group": "Pmm2", "cell": {"a": 4.411, "b": 4.708, "c": 11.763}, "sites": [["Sr", "1a", 0, 0, 0], ["Sr", "1b", 0, 0.5, 0.286], ["Sr", "1c", 0.5, 0, 0.5029], ["Sr", "1d", 0.5, 0.5, 0.7775], ["Au", "1a", 0, 0, 0.7202], ["Au", "1b", 0, 0.5, 0.5637], ["Au", "1c", 0.5, 0, 0.2048], ["Zn", "1d", 0.5, 0.5, 0.0795]]}}, "notes_on_the_results": {"notes": ["The relaxed crystal is itself among the listed phases, one from Alexandria.", "No lower state came from starting with parallel or opposed spins."]}, "run_times": {"relaxation_and_ground_state": ["The learned potential PET-MAD, first guess at the structure, which DFT may not use (8 atoms): 14 s on 4 vCPUs (AMD EPYC).", "r²SCAN single point, 13 runs (8 atoms): from 14 s (128 k-points, light settings) to 41 s (128 k-points, spin-polarised, light settings) on 4 vCPUs (AMD EPYC), summing to 7.4 min.", "r²SCAN relaxation (8 atoms, 168 k-points, 5 steps): 16 s on 16 vCPUs (AMD EPYC).", "r²SCAN single point with band energies (8 atoms, 196 k-points, bands at 186 k-points): 21 s on 16 vCPUs (AMD EPYC).", "r²SCAN single point with density of states (8 atoms, 96 k-points, 768-point k-mesh for the density of states): 16 s on 16 vCPUs (AMD EPYC).", "r²SCAN+SOC single point with density of states (8 atoms, 96 k-points, 768-point k-mesh for the density of states): 2.2 min on 16 vCPUs (AMD EPYC).", "Together these used 79 vCPU-minutes."]}}